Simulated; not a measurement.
{"formula": "KYbSiS4", "space_group": "P2_1", "property": "relaxed structure and ground state", "method": {"name": "RPBE", "program": "dft", "in_general": "The crystal is relaxed with density functional theory in a plane-wave PAW code, using RPBE, a GGA functional, with spin. DFT starts from a learned potential's guess (PET-MAD or PET-OMat) where that lies near the starting structure, and from the starting structure too where the guess goes far. A few collinear magnetic orders are tried wherever a moment survives, and the relaxation keeps the starting symmetry unless such an order lowers it. All this is at 0 K, for perfectly ordered crystals, without zero-point energy, spin–orbit coupling, a Hubbard U or long-range dispersion forces.", "caveats": ["The ground state's runs didn't search the filling of the open d or f shell, so a state of lower energy, perhaps with a gap, may have been missed."]}, "notes": ["Yb's 4f electrons are in the valence. Functionals often place such levels poorly, and we haven't tested RPBE on them."], "structure": {"cell": {"a": 6.602, "b": 6.817, "c": 8.915, "beta": 106.51}, "sites": [["K", "2a", 0.2294, 0, 0.432], ["Yb", "2a", 0.2665, 0.9651, 0.948], ["Si", "2a", 0.2749, 0.5172, 0.1695], ["S", "2a", 0.0749, 0.5792, 0.9394], ["S", "2a", 0.0775, 0.5159, 0.3213], ["S", "2a", 0.4874, 0.2413, 0.7836], ["S", "2a", 0.4604, 0.254, 0.1888]], "relaxed_in": "RPBE", "starting_structure": "a measured one from the Crystallography Open Database", "before_relaxation": {"space_group": "P2_1", "cell": {"a": 6.316, "b": 6.557, "c": 8.571, "beta": 108.09}, "sites": [["K", "2a", 0.2301, 0, 0.4358], ["Yb", "2a", 0.2693, 0.9786, 0.9505], ["Si", "2a", 0.2821, 0.5157, 0.174], ["S", "2a", 0.0746, 0.5715, 0.931], ["S", "2a", 0.0833, 0.5148, 0.3298], ["S", "2a", 0.4751, 0.2507, 0.7815], ["S", "2a", 0.4825, 0.2515, 0.2002]]}}, "values": {"volume_Å3_per_atom": 27.48, "density_g_per_cm3": 3.18, "formation_energy_eV_per_atom": -1.206, "band_gap_eV": 0.08, "least_direct_gap_eV": 0.08, "magnetic_order": "antiferromagnetic", "net_spin_moment_μB_per_formula_unit": 0.0, "largest_atomic_spin_moment_μB": 0.54}, "measured": ["Measured at 298 K: a = 6.316 Å, b = 6.557 Å, c = 8.571 Å and β = 108.09° (Zeitschrift für Kristallographie - New Crystal Structures 220, 293, 2005; COD 8102900). The relaxed volume is 14.0% larger. In the measured cell, the relaxed fractional coordinates put every atom within 0.15 Å of its measured place."], "notes_on_the_results": {"notes": ["Relaxed KYbSiS₄: space group P2_1, 14 atoms in the primitive cell, 27.48 Å³ per atom, 3.18 g/cm³", "Neighbours: K has 8 S at 3.39 to 3.81 Å [1 more S at 4.48 Å]. Yb has 7 S at 2.82 to 3.01 Å. Si has 4 S (1 at 2.13, 2 at 2.14 and 1 at 2.15 Å) [SiS₄ tetrahedron, angles 102 to 115°]. S1 has 1 Si at 2.14 Å, 2 Yb at 2.82 and 2.91 Å and 1 K at 3.39 Å. S2 has 1 Si at 2.13 Å, 1 Yb at 2.82 Å and 3 K (1 at 3.39, 1 at 3.51 and 1 at 3.71 Å). S3 and S4 have 1 Si at 2.14 to 2.15 Å, 2 Yb at 2.84 to 3.01 Å and 2 K at 3.45 to 3.81 Å. The shortest Yb–Si distance is 3.45 Å.", "DFT ends in this structure both from the starting structure and from a learned potential's guess.", "Formation energy: −1.206 eV per atom, from bcc K (space group Im-3m), fcc Yb (space group Fm-3m), Si (space group Fd-3m) and orthorhombic S₈ (space group Fddd).", "Magnetism: undecided, since the lowest states are too close to rank with confidence. One has a net moment of 1.0 μB per formula unit, and the results here are for another, which is antiferromagnetic, with no net moment. Spins are opposed in half of the Yb–Yb pairs at 4.51 Å and in half at 5.17 Å. The spins form (011) layers 2.1 to 3.2 Å apart, two up and two down. The moments within atomic spheres, whose radii are about 0.4 of each atom's shortest bond and so grow with it, are Yb ±0.54; S1 ±0.06 and ±0.02; S2 ±0.04; S3 ±0.04 and 0.00; S4 ±0.05 and ±0.02 μB.", "This is the lowest state found from 11 collinear starts. On the structure relaxed from parallel spins, rougher runs with fewer k-points give the states these energies in meV per Yb, by the share of Yb–Yb pairs that are opposed: this order (half at 4.51 Å, half at 5.17 Å, none at 6.60 Å and half at 8.48 Å), −1.5; none at 4.51 Å, none at 5.17 Å, none at 6.60 Å and all at 8.48 Å, −0.1; parallel, 0; none at 4.51 Å, all at 5.17 Å, all at 6.60 Å and all at 8.48 Å, 0.0; all at 4.51 Å, all at 5.17 Å, none at 6.60 Å and none at 8.48 Å, +0.5. With the full k-points, and relaxed only where that promised a gain, this state lies 1.6 meV per Yb below parallel spins. This order promised next to none, so its structure is the one to which the parallel start relaxed. The list leaves out further states, from +0.1 up.", "Band gap (RPBE): 0.08 eV, direct. That is in the zone of the magnetic cell, which is twice as large as the crystal's primitive cell and folds its bands."]}, "run_times": {"this_calculation": ["RPBE single point, 3 runs (14 atoms): from 20 s (90 k-points, light settings) to 51 s (36 k-points, spin-polarised) on 4 vCPUs (AMD EPYC), summing to 1.8 min.", "RPBE single point, 16 runs (spin-polarised): from 17 s (14 atoms, 100 k-points, light settings) to 3.8 min (28 atoms, 120 k-points) on 16 vCPUs, summing to 17 min.", "RPBE relaxation, 3 runs (14 atoms, spin-polarised): from 34 s (96 k-points, 2 steps) to 4.6 min (120 k-points, 17 steps) on 16 vCPUs (AMD EPYC), summing to 6.1 min.", "RPBE single point with band energies, 2 runs (28 atoms, 120 k-points, spin-polarised): 2.5 min (bands at 45 k-points) and 5.7 min (bands at 150 k-points) on 16 vCPUs (AMD EPYC).", "Together these used 8.4 vCPU-hours."]}}